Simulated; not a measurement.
{"formula": "RbMnP2S7", "space_group": "C2", "property": "relaxed structure and formation energy", "method": {"name": "r²SCAN+rVV10", "program": "dft"}, "notes": ["A learned potential took the relaxation's first steps, and DFT finished it. No distortion of lower symmetry was looked for, except any that an order of spins or orbitals brings, so the crystal may be unstable against one.", "The hull is built from a list of measured and predicted phases of these elements, in the same method. Most of those were relaxed by a learned potential and then loosely by DFT, which in a few left the potential's cell as it was.", "In our tests the cohesive energies of 22 transition metals missed by 0.4 eV per atom on average, and a compound carries its elements' errors in proportion.", "A label such as S1 counts that element's sites, in the structure's order.", "Our list of phases has no other structure of this formula, so none was compared.", "r²SCAN+rVV10 can give a metal moments that are too large, or that the real one lacks, and can choose the wrong order."], "caution": "Some of these results are doubtful; see the notes after them.", "structure": {"cell": {"a": 8.61, "b": 9.695, "c": 6.347, "beta": 97.43}, "sites": [["Rb", "2a", 0, 0, 0], ["Mn", "2b", 0, 0.3977, 0.5], ["P", "4c", 0.1994, 0.7474, 0.5776], ["S", "2b", 0, 0.8799, 0.5], ["S", "4c", 0.1413, 0.5812, 0.7363], ["S", "4c", 0.158, 0.3728, 0.2246], ["S", "4c", 0.1917, 0.2268, 0.6822]], "relaxed_in": "r²SCAN+rVV10", "before_relaxation": {"source": "a guess, made by putting other elements into another crystal's structure, and relaxing or resizing it with learned potentials", "space_group": "C2", "cell": {"a": 8.658, "b": 9.75, "c": 6.75, "beta": 96.52}, "sites": [["Rb", "2a", 0, 0, 0], ["Mn", "2b", 0, 0.3873, 0.5], ["P", "4c", 0.198, 0.7415, 0.5726], ["S", "2b", 0, 0.8718, 0.5], ["S", "4c", 0.1421, 0.5758, 0.7204], ["S", "4c", 0.1619, 0.3676, 0.2444], ["S", "4c", 0.1906, 0.2225, 0.6713]]}}, "values": {"formation_energy_eV_per_atom": -0.68, "energy_above_hull_meV_per_atom": 0, "cohesive_energy_eV_per_atom": 3.67, "band_gap_eV": 0.0, "states_at_fermi_level_per_eV_per_atom": 0.1, "unenhanced_sommerfeld_coefficient_mJ_per_K2_per_mol_of_atoms": 0.23, "density_g_per_cm3": 2.7, "volume_Å3_per_atom": 23.88, "magnetic_order": "ferromagnetic", "kind_of_order_is_decided_in_this_method": true, "net_moment_μB_per_formula_unit": 4.0, "dimensions_of_bonding": 3, "is_polar": true, "nearest_neighbours_Å": {"P–S": 2.0, "Mn–S": 2.36, "Rb–S": 3.38}, "neighbours": {"Rb": "12 S at 3.38 to 4.09 Å [2 more S at 4.61 Å]", "Mn": "6 S (2 at 2.36, 2 at 2.51 and 2 at 2.53 Å) [MnS₆ octahedron, angles 82 to 103°]", "P": "4 S at 2.00 to 2.15 Å", "S1": "2 P at 2.15 Å (107° apart) and 2 Rb at 3.38 Å", "S2": "1 P at 2.00 Å, 1 Mn at 2.53 Å (P–S–Mn 114°) and 1 Rb at 3.41 Å", "S3": "1 P at 2.04 Å, 1 Mn at 2.36 Å (P–S–Mn 88°) and 2 Rb at 3.65 and 4.05 Å", "S4": "1 P at 2.01 Å, 1 Mn at 2.51 Å (P–S–Mn 85°) and 2 Rb at 3.53 and 4.09 Å"}, "shortest_distances_of_other_pairs_Å": {"Rb–P": 4.16}, "lowest_mixture_of_other_formulas": [{"formula": "MnPS3", "space_group": "C2/m", "share_of_atoms": 0.455, "formation_energy_eV_per_atom": -0.671, "structure_is_from": "the Materials Project"}, {"formula": "Rb2P2S6", "space_group": "Immm", "share_of_atoms": 0.455, "formation_energy_eV_per_atom": -0.821, "structure_is_from": "the Materials Project"}, {"formula": "S", "share_of_atoms": 0.091}], "energy_above_that_mixture_meV_per_atom": -2}, "notes_on_the_results": {"notes": ["The states at the Fermi level are averaged over about 0.1 eV. Its bands overlap so little that this average may be what gives it most of them, so they and the Sommerfeld coefficient are only rough.", "Through its 6 S, Mn shares edges with 2 P, and corners with 2 P. Through its 4 S, P shares an edge with 1 Mn, and corners with 1 Mn and 1 P (P–S–P 107°). That count leaves out Rb.", "The formation energy is relative to bcc Rb, antiferromagnetic δ-Mn (lower in r²SCAN+rVV10 than its usual form), black P (measured enthalpies usually start from red P or else from white P, which lies higher) and orthorhombic S₈.", "It has no gap, as the valence and conduction bands overlap, by at least 0.19 eV.", "Its bands, in r²SCAN+rVV10, touch or overlap only slightly, and that functional can close a real gap."], "on_the_method": {"known_error": "On compounds with a large volume per atom in our tests, it missed measured formation enthalpies by 0.06 eV per atom and volumes by 1.7% on average. Its competing phases and elements may have used any of our builds. Put on one zero, their energies agreed within 0.13 meV per atom in nine of ten, but about one magnetic run in fifty ended in another state."}}, "run_times": {"relaxation_and_ground_state": ["The learned potential PET-OMat, first guess at the structure, which DFT may not use (11 atoms): 8 s on 4 vCPUs (AMD EPYC).", "r²SCAN+rVV10 single point (11 atoms, 36 k-points, spin-polarised): 15 s on 4 vCPUs (AMD EPYC).", "r²SCAN+rVV10 single point, 12 runs (spin-polarised): from 11 s (22 atoms, 64 k-points, light settings) to 1.9 min (44 atoms, 128 k-points) on 16 vCPUs, summing to 6.8 min.", "r²SCAN+rVV10 relaxation, 4 runs (spin-polarised): from 19 s (11 atoms, 150 k-points, 2 steps) to 97 s (44 atoms, 40 k-points, 7 steps) on 16 vCPUs, summing to 3.2 min.", "r²SCAN+rVV10 single point with band energies, 4 runs (11 atoms, 8×8×8 k-mesh, spin-polarised): from 29 s (bands at 16 k-points) to 54 s (bands at 222 k-points) on 16 vCPUs, summing to 2.7 min.", "Together these used 3.4 vCPU-hours."]}}